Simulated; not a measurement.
{"reaction": "[Cu(C₅H₇O₂)(H₂O)₄]⁺ + C₅H₇O₂⁻ ⇌ [Cu(C₅H₇O₂)₂(H₂O)] + 3 H₂O", "what": "Binding of C₅H₇O₂⁻, to give Cu(II) with 2 × acetylacetonate, at a net charge of 0", "ligand": {"name": "acetylacetonate", "as_a_neutral_molecule": "C₅H₈O₂", "SMILES_without_its_movable_protons,_and_with_its_donors_numbered": "CC(=[O:1])[CH-:3]C(C)=[O:2]"}, "about": "An equilibrium in water at 25 °C and infinite dilution, of the sort that decides what wet etches, cleans and polishes dissolve and keep in solution. A complex here has one central atom, and is given in its lowest form found, with whatever number of bound waters that has. Ions and ligands are crossed to fill series, so many of these species would really precipitate, polymerise or react further, or form too slowly to be seen, and none of that is considered.", "series": ["Binding of C₅H₇O₂⁻, to give M(II) with 2 × acetylacetonate, at a net charge of 0", "Binding of L, with a charge of −1, to give Cu(II) with 2 × L, at a net charge of 0", "Binding of C₅H₇O₂⁻, to give Cu(II) with n × acetylacetonate, at a net charge of +2 − n"], "method": {"solvent": "There are two models of the water, both inside a continuum. The fuller one gives each solute 12 explicit outer waters, beyond any that are bound to its centre. The other has no outer waters. The continuum has no hydrogen bonds, and hydrates small or highly charged ions too weakly, so without outer waters a reaction that neutralises charge is often too favourable by many powers of ten.", "structures": "The learned potential OrbMol-v2, with a cheap continuum and corrections from DFT, searched the number of bound waters, the donors, the protons' places, the shape and the conformation. The lowest forms were then relaxed in B3LYP-D4 by PySCF, in C-PCM water with SMD's radii, with def2-SVP on H to F, def2-TZVP on heavier atoms (less the main groups' f functions), and diffuse functions on N, chalcogens and halogens. They were ranked by their free energy in ωB97M-V, the main method, less 8 kJ/mol for each bound water, which is our estimate of its gain from outer waters. The lowest was given outer waters, as were any close second and any likely form with one or two more bound waters, which may last only among outer ones. The lowest of those was then taken, by that method and the potential's vibrations, or by DFT's own where those were in doubt. It's used in every method. The model with no outer waters uses the form from which that cluster was begun, which needn't be its own lowest. Except under its clusters, a species is described below as it is with no outer waters.", "outer_waters": "The learned potential searched about 250 arrangements of the outer waters on that form, and B3LYP-D4 relaxed the whole of the likeliest cluster in which the solute keeps its protons and ligands. Its vibrations are from one-sided differences of DFT's forces, less the potential's estimate of their anharmonic error. A solute X has the chemical potential of X(H₂O)₁₂, less that of (H₂O)₁₂ at a twelfth of the liquid's concentration. One minimum so stands for the liquid's many arrangements. Bound waters may come off as it relaxes, which leaves more than 12 outer ones, and those further ones are subtracted at water's own chemical potential. The solute's conformation isn't searched again among the waters, so it may keep an inner hydrogen bond that they would really open. A free ligand, or an ion with only water's ligands, usually has the mean of two or three independent searches. Any CCSD(T) value with outer waters is ωB97M-V's, plus what CCSD(T) changes in the reaction without them, in which each proton is for this counted as H₃O⁺ less H₂O. There is none if a species has another form among the waters.", "free_energies": "All methods share the terms for nuclear motion: a rigid rotor with B3LYP-D4's unscaled harmonic vibrations, from differences of its forces, with Grimme's free-rotor entropy for modes under about 100 cm⁻¹. Small imaginary wavenumbers, which waters' nearly free turns often give, count as real. The terms include the spin's multiplicity and the symmetry number, which for a complex and its clusters is that of its donors on the nearest ideal polyhedron, halved if it's chiral and its ligand isn't. A linear complex has the whole molecule's, if that is larger. Other forms, conformers and orbital degeneracy aren't counted. Solutes are at 1 mol/L, and water is the pure liquid.", "energies": "Final energies are single points by PySCF, in the def2-TZVPD basis with density fitting, in SMD's continuum of water at 25 °C, with SMD18's radii for Br and I and at least 2 Å for each metal. Elements past Kr have def2's scalar-relativistic core potentials, and there is no other relativity, no spin–orbit coupling and no counterpoise correction. The second continuum is C-PCM, with 1.2 times the van der Waals radii (1.32 Å for H, and at least 2.4 Å for metals) and no surface tensions. The values in a vacuum are on the same structures. There most ions with two or more negative charges don't bind their last electrons, which only the basis holds in. Open shells are unrestricted. Several fillings of the centre's open shell were tried where its levels lie close.", "water": "With outer waters, a water molecule's chemical potential is the step from (H₂O)₁₂ to (H₂O)₁₃, by the means of about 16 searches of each. Without them, it's that of one molecule in the continuum, at 55.34 mol/L.", "properties": "Charges, spins and Wiberg's bond orders are of ωB97M-V's orbitals in SMD, in intrinsic atomic orbitals that are built on the free atoms' Hartree–Fock orbitals. The frontier levels are that calculation's too, where the lowest empty one is often a diffuse state, and the dipole is about the centre of mass.", "tests": "Of 464 species that were searched again with twice the starts, 13 came out over 14 kJ/mol lower with outer waters, which is 2.5 powers of ten in a constant, and 13 as much higher. The largest fall was 25 kJ/mol. Of 925 searches of outer waters on ions that had several, 1 ended over 25 kJ/mol above their middle one, or the lower of two. Such a stray is left out, but wouldn't be noticed in a complex with a ligand, which nearly always has only one. In 189 reactions with no outer waters, ωB97M-V/def2-QZVPPD was 2.9 kJ/mol from the main method on average (4.2% of their free energies' mean size). In 189 reactions with no outer waters, ωB97M-V by Psi4 was 0.9 kJ/mol from the main method on average (1.3% of their free energies' mean size).", "runs": "The runs below include those on rival forms, whose warnings needn't apply to the forms that are used."}, "results": [{"model": "with 12 outer waters", "equation": "[Cu(C₅H₇O₂)(H₂O)₄]⁺ + C₅H₇O₂⁻ ⇌ [Cu(C₅H₇O₂)₂(H₂O)] + 3 H₂O", "known_error": "Against 553 binding constants that were measured, or follow from measured constants, ωB97M-V's values with 12 outer waters were 2.5 powers of ten off on average (50% of their mean size), with a mean error of +1.8. The other methods' average misses were: PBE0-D3(BJ) 3.3, r²SCAN-D4 2.9, CCSD(T) 2.5 (on 131). Between like-charged cases that differ only in the ion or the ligand, the 2741 changes were off by 67% of their measured mean size, and 92% of the 1754 of a power of ten or more had the right sign. Within one oxidation state, the 2708 changes were off by 67% of their measured mean size, and 92% of the 1736 of a power of ten or more had the right sign. The check of ωB97M-V, whose marks were 2 powers of ten, 50% and 85%, was missed. For the 172 with a ligand that we class, like this one, as binding by two donors, the mean error was +2.3, with a standard deviation of 1.8. For the 47 with this case's charges, the mean error was +0.0, with a standard deviation of 2.1. For the 59 with this ion, the mean error was +2.8, with a standard deviation of 2.0. For the 27 with this ligand, the mean error was +2.8, with a standard deviation of 1.5.", "scatter": "Independent searches of one solute's outer waters scatter by about 6 kJ/mol, which here is a standard deviation of about 1.5 in the value.", "log₁₀ K of binding": {"ωB97M-V": 9.4, "PBE0-D3(BJ)": 11.6, "r²SCAN-D4": 10.7}, "agreement": "The 3 methods agree in sign, and span 2.2, or 23% of ωB97M-V's value. They share the structures and the model of the water, whose errors aren't in that spread."}, {"model": "with no outer waters", "equation": "[Cu(C₅H₇O₂)(H₂O)₄]⁺ + C₅H₇O₂⁻ ⇌ [Cu(C₅H₇O₂)₂(H₂O)₂] + 2 H₂O", "known_error": "Against 553 binding constants that were measured, or follow from measured constants, ωB97M-V's values with no outer waters were 9.3 powers of ten off on average (185% of their mean size), with a mean error of +9.3. The other methods' average misses were: PBE0-D3(BJ) 10.0, r²SCAN-D4 10.1, LC-ωPBE-D3(BJ) 10.4, CCSD(T) 9.1 (on 188). Between like-charged cases that differ only in the ion or the ligand, the 2741 changes were off by 121% of their measured mean size, and 93% of the 1754 of a power of ten or more had the right sign. Within one oxidation state, the 2708 changes were off by 120% of their measured mean size, and 93% of the 1736 of a power of ten or more had the right sign. The check of ωB97M-V, whose marks were 2 powers of ten, 50% and 85%, was missed. For the 172 with a ligand that we class, like this one, as binding by two donors, the mean error was +9.8, with a standard deviation of 4.6. For the 47 with this case's charges, the mean error was +7.4, with a standard deviation of 4.2. For the 59 with this ion, the mean error was +9.6, with a standard deviation of 5.4. For the 27 with this ligand, the mean error was +10.1, with a standard deviation of 3.0.", "log₁₀ K of binding": {"ωB97M-V": 14.0, "PBE0-D3(BJ)": 14.0, "r²SCAN-D4": 14.6, "LC-ωPBE-D3(BJ)": 14.9}, "agreement": "The 4 methods agree in sign, and span 0.9, or 6% of ωB97M-V's value. They share the structures and the model of the water, whose errors aren't in that spread.", "in_another_continuum": {"ωB97M-V in C-PCM": 16.7}}], "free_energy's_parts_kJ_per_mol": {"ωB97M-V energy in a vacuum": -451.6, "ωB97M-V SMD solvation": 373.4, "B3LYP-D4 nuclear motion, with spin and symmetry": -1.5, "total with no outer waters": -79.7, "ωB97M-V change to the model with outer waters": 26.0, "total with 12 outer waters": -53.7}, "species": [{"species": "[Cu(C₅H₇O₂)(H₂O)₄]⁺", "spin": "doublet", "spins_tried": ["doublet"], "ωB97M-V_⟨S²⟩": 0.752, "coordination_number": 6, "shape": "octahedral", "opposite_each_other": ["H₂O and H₂O", "H₂O and carbonyl O of C₅H₇O₂", "H₂O and carbonyl O of C₅H₇O₂"], "bonds_to_the_centre": [{"donor": "carbonyl O of C₅H₇O₂", "B3LYP-D4_lengths_Å": [1.937, 1.937], "ωB97M-V_bond_orders": [0.25, 0.25]}, {"donor": "H₂O", "B3LYP-D4_lengths_Å": [2.058, 2.067, 2.417, 2.419], "ωB97M-V_bond_orders": [0.15, 0.14, 0.06, 0.06]}], "ωB97M-V_charges_e": {"Cu": 1.41, "C₅H₇O₂": -0.66, "H₂O, on average": 0.06}, "ωB97M-V_spin_on_the_centre": 0.75, "most_positive_proton": {"on": "O", "ωB97M-V_charge_e": 0.437, "B3LYP-D4_bond_length_Å": 0.972}, "ωB97M-V_levels_eV": {"highest filled": -8.964, "lowest empty": -0.42}, "ωB97M-V_dipole_D": 4.35, "ωB97M-V_SMD_solvation_energy_kJ_per_mol": -265.3, "B3LYP-D4_zero_point_energy_kJ_per_mol": 544.1, "symmetry_number": 2, "searched": {"relaxations by the learned potential": 660, "constitutions ranked by DFT": 71, "forms that DFT began to relax": 11}, "other_forms": [{"form": "[Cu(C₅H₇O₂)(H₂O)₃]⁺", "spin": "doublet", "shape": "square pyramidal", "donors": {"carbonyl O of C₅H₇O₂": 2, "H₂O": 3}, "free_energy_above_it_with_no_outer_waters_kJ_per_mol": {"ωB97M-V": -3.0, "PBE0-D3(BJ)": -5.8, "r²SCAN-D4": -3.8, "LC-ωPBE-D3(BJ)": -8.0}}, {"form": "[Cu(C₅H₇O₂)(H₂O)₂]⁺", "spin": "doublet", "shape": "square planar", "donors": {"carbonyl O of C₅H₇O₂": 2, "H₂O": 2}, "free_energy_above_it_with_no_outer_waters_kJ_per_mol": {"ωB97M-V": 5.0, "PBE0-D3(BJ)": -0.6, "r²SCAN-D4": 4.4, "LC-ωPBE-D3(BJ)": -4.5}}], "forms_compared_with_outer_waters": {"about": "Each is from its own search, and as DFT left it. Their free energies are by ωB97M-V and the learned potential's vibrations, and are unsure by about 10 kJ/mol. ", "forms": [{"form": "[Cu(C₅H₇O₂)(H₂O)₄]⁺", "spin": "doublet", "shape": "octahedral", "donors": {"carbonyl O of C₅H₇O₂": 2, "H₂O": 4}, "free_energy_kJ_per_mol": 0}, {"form": "[Cu(C₅H₇O₂)(H₂O)₃]⁺", "spin": "doublet", "shape": "square pyramidal", "donors": {"carbonyl O of C₅H₇O₂": 2, "H₂O": 3}, "free_energy_kJ_per_mol": 5}]}, "its_clusters_with_outer_waters": [{"hydrogen_bonds_given_to_the_outer_waters": 7, "hydrogen_bonds_taken_from_them": 5, "ωB97M-V_charge_on_them_e": 0.23, "B3LYP-D4_bonds_to_the_centre_Å": {"carbonyl O of C₅H₇O₂": [1.964, 1.964], "H₂O": [2.021, 2.044, 2.413, 2.523]}, "ωB97M-V_chemical_potential_less_that_with_no_outer_waters_kJ_per_mol": -8.8}]}, {"species": "C₅H₇O₂⁻", "spin": "singlet", "ωB97M-V_most_negative_donor's_charge_e": -0.73, "ωB97M-V_levels_eV": {"highest filled": -7.917, "lowest empty": 1.159}, "ωB97M-V_dipole_D": 3.38, "ωB97M-V_SMD_solvation_energy_kJ_per_mol": -252.1, "B3LYP-D4_zero_point_energy_kJ_per_mol": 285.4, "symmetry_number": 1, "searched": {"relaxations by the learned potential": 176, "constitutions ranked by DFT": 1, "forms that DFT began to relax": 3}, "its_clusters_with_outer_waters": [{"hydrogen_bonds_given_to_the_outer_waters": 0, "hydrogen_bonds_taken_from_them": 6, "ωB97M-V_charge_on_them_e": -0.41, "ωB97M-V_chemical_potential_less_that_with_no_outer_waters_kJ_per_mol": -14.3}, {"hydrogen_bonds_given_to_the_outer_waters": 0, "hydrogen_bonds_taken_from_them": 5, "ωB97M-V_charge_on_them_e": -0.37, "ωB97M-V_chemical_potential_less_that_with_no_outer_waters_kJ_per_mol": -11.1}, {"hydrogen_bonds_given_to_the_outer_waters": 0, "hydrogen_bonds_taken_from_them": 5, "ωB97M-V_charge_on_them_e": -0.37, "ωB97M-V_chemical_potential_less_that_with_no_outer_waters_kJ_per_mol": -7.1}]}, {"species": "[Cu(C₅H₇O₂)₂(H₂O)₂]", "spin": "doublet", "spins_tried": ["doublet"], "ωB97M-V_⟨S²⟩": 0.752, "coordination_number": 6, "shape": "octahedral", "opposite_each_other": ["H₂O and H₂O", "carbonyl O of C₅H₇O₂ and carbonyl O of C₅H₇O₂", "carbonyl O of C₅H₇O₂ and carbonyl O of C₅H₇O₂"], "bonds_to_the_centre": [{"donor": "carbonyl O of C₅H₇O₂", "B3LYP-D4_lengths_Å": [1.966, 1.966, 1.966, 1.966], "ωB97M-V_bond_orders": [0.21, 0.21, 0.21, 0.21]}, {"donor": "H₂O", "B3LYP-D4_lengths_Å": [2.55, 2.551], "ωB97M-V_bond_orders": [0.05, 0.05]}], "ωB97M-V_charges_e": {"Cu": 1.38, "C₅H₇O₂, on average": -0.71, "H₂O, on average": 0.03}, "ωB97M-V_spin_on_the_centre": 0.73, "most_positive_proton": {"on": "O", "ωB97M-V_charge_e": 0.415, "B3LYP-D4_bond_length_Å": 0.97}, "ωB97M-V_levels_eV": {"highest filled": -8.664, "lowest empty": 0.173}, "ωB97M-V_dipole_D": 0.39, "ωB97M-V_SMD_solvation_energy_kJ_per_mol": -82.4, "B3LYP-D4_zero_point_energy_kJ_per_mol": 707.1, "symmetry_number": 4, "searched": {"relaxations by the learned potential": 308, "constitutions ranked by DFT": 27, "forms that DFT began to relax": 9}, "other_forms": [{"form": "[Cu(C₅H₇O₂)₂(H₂O)]", "spin": "doublet", "shape": "square pyramidal", "donors": {"carbonyl O of C₅H₇O₂": 4, "H₂O": 1}, "free_energy_above_it_with_no_outer_waters_kJ_per_mol": {"ωB97M-V": -6.9, "PBE0-D3(BJ)": -9.6, "r²SCAN-D4": -7.7, "LC-ωPBE-D3(BJ)": -11.0}}, {"form": "[Cu(C₅H₇O₂)₂]", "spin": "doublet", "shape": "square planar", "donors": {"carbonyl O of C₅H₇O₂": 4}, "free_energy_above_it_with_no_outer_waters_kJ_per_mol": {"ωB97M-V": -6.0, "PBE0-D3(BJ)": -12.4, "r²SCAN-D4": -7.4, "LC-ωPBE-D3(BJ)": -14.7}}], "B3LYP-D4_harmonic_wavenumbers_cm⁻¹": "33 36 37 51 54 56 85 85 89 105 106 109 115 121 127 131 147 169 170 174 186 190 202 227 249 254 256 260 275 278 319 416 436 439 440 571 575 576 606 678 679 679 680 810 811 957 957 959 962 1026 1026 1028 1029 1037 1037 1039 1042 1215 1218 1292 1293 1355 1355 1359 1359 1385 1392 1424 1424 1424 1424 1431 1431 1447 1452 1550 1550 1579 1581 1595 1607 3034 3034 3035 3035 3110 3110 3110 3110 3156 3156 3156 3156 3220 3220 3771 3771 3849 3850", "B3LYP-D4_atoms_Å": "Cu 0.000 0.000 0.000; C -4.002 -1.389 0.518; C -2.616 -1.272 -0.060; O -1.858 -0.408 0.499; C -2.246 -2.090 -1.143; C -0.990 -2.079 -1.777; C -0.735 -3.011 -2.933; O -0.010 -1.325 -1.452; H -4.609 -2.144 0.002; H -3.929 -1.646 1.587; H -4.505 -0.410 0.454; H -2.993 -2.785 -1.524; H 0.122 -3.662 -2.692; H -0.452 -2.420 -3.819; H -1.607 -3.632 -3.172; C 3.999 1.395 -0.525; C 2.614 1.275 0.056; O 1.856 0.411 -0.504; C 2.246 2.090 1.142; C 0.993 2.074 1.782; C 0.741 3.000 2.943; O 0.013 1.319 1.458; H 4.503 0.417 -0.464; H 3.922 1.653 -1.595; H 4.605 2.151 -0.011; H 2.993 2.785 1.522; H 1.613 3.622 3.180; H -0.118 3.650 2.708; H 0.464 2.405 3.828; O -0.834 1.785 -1.619; O 0.835 -1.787 1.618; H 0.945 -2.577 1.066; H -0.030 2.103 -2.057; H -1.108 2.528 -1.058; H 0.074 -1.995 2.181", "its_clusters_with_outer_waters": [{"its_form_in_this_cluster": {"form": "[Cu(C₅H₇O₂)₂(H₂O)]", "spin": "doublet", "shape": "square pyramidal", "donors": {"carbonyl O of C₅H₇O₂": 4, "H₂O": 1}}, "hydrogen_bonds_given_to_the_outer_waters": 2, "hydrogen_bonds_taken_from_them": 5, "ωB97M-V_charge_on_them_e": -0.16, "B3LYP-D4_bonds_to_the_centre_Å": {"carbonyl O of C₅H₇O₂": [1.957, 1.96, 1.967, 1.967], "H₂O": [2.317]}, "ωB97M-V_chemical_potential_less_that_with_no_outer_waters_kJ_per_mol": -11.8}], "the_first_cluster's_B3LYP-D4_atoms_Å": "Cu 0.000 0.000 0.000; C -3.911 -1.499 0.767; C -2.567 -1.363 0.109; O -1.853 -0.376 0.505; C -2.176 -2.279 -0.884; C -0.996 -2.189 -1.646; C -0.762 -3.155 -2.774; O -0.076 -1.319 -1.457; H -4.434 -2.412 0.458; H -3.783 -1.492 1.861; H -4.525 -0.622 0.507; H -2.874 -3.075 -1.134; H 0.225 -3.628 -2.652; H -0.737 -2.596 -3.723; H -1.541 -3.925 -2.829; C 4.122 0.970 -0.323; C 2.716 0.982 0.207; O 1.940 0.080 -0.274; C 2.339 1.923 1.179; C 1.109 1.926 1.860; C 0.899 2.871 3.010; O 0.129 1.142 1.596; H 4.568 -0.020 -0.132; H 4.096 1.108 -1.415; H 4.749 1.747 0.132; H 3.089 2.645 1.497; H 1.707 3.608 3.093; H -0.068 3.384 2.894; H 0.849 2.289 3.945; O -0.484 1.777 -1.407; O -0.102 -3.451 1.444; H -0.726 -3.371 0.704; H 0.292 1.989 -1.984; H -0.698 2.590 -0.889; H -0.582 -3.044 2.210; O -3.926 1.359 3.577; H -4.591 0.656 3.538; H -3.780 1.627 2.634; O -3.161 1.990 1.047; H -3.811 1.982 0.301; H -2.652 1.156 0.917; O 1.683 2.089 -3.024; H 1.499 2.554 -3.853; H 1.720 1.124 -3.268; O 3.152 -3.880 -1.507; H 2.350 -4.198 -1.949; H 2.829 -3.440 -0.675; O 4.072 -1.733 -2.941; H 3.779 -2.522 -2.417; H 4.523 -1.163 -2.301; O -1.364 0.261 3.784; H -0.901 0.613 2.993; H -2.273 0.640 3.745; O 1.639 -0.564 -3.527; H 1.051 -0.879 -2.805; H 2.518 -0.968 -3.329; O -1.495 -2.426 3.558; H -1.467 -1.434 3.625; H -2.424 -2.636 3.380; O -1.313 3.827 0.210; H -1.784 4.534 -0.257; H -2.023 3.237 0.569; O -2.693 0.858 -2.686; H -2.678 1.207 -3.590; H -1.866 1.205 -2.261; O -4.758 1.804 -1.172; H -5.037 2.658 -1.535; H -4.040 1.486 -1.779; O 2.387 -2.551 0.724; H 2.294 -1.643 0.374; H 1.475 -2.817 0.998"}], "run_times": ["a search by a learned potential (OrbMol-v2, with a cheap continuum), with single points by B3LYP-D4 in C-PCM water in PySCF (30 atoms): 479 s on 16 vCPUs (Intel Xeon).", "relaxation of the likeliest forms by B3LYP-D4 in C-PCM water, in PySCF, 2 runs (27 to 35 atoms): 1,065 to 1,800 s each on 16 vCPUs (AMD EPYC, Intel Xeon).", "a search by a learned potential (OrbMol-v2, with a cheap continuum), with single points and forces by B3LYP-D4 in C-PCM water in PySCF, 3 runs (30 to 41 atoms): 732 to 1,576 s each on 16 vCPUs (AMD EPYC, Intel Xeon).", "relaxation of the likeliest forms by B3LYP-D4 in C-PCM water, in PySCF (18 atoms): 629 s on 8 vCPUs (AMD EPYC).", "a search by a learned potential (OrbMol-v2, with a cheap continuum), with single points by B3LYP-D4 in C-PCM water in PySCF, 2 runs (3 to 14 atoms): 18 to 142 s each on 8 vCPUs (AMD EPYC).", "relaxation of the likeliest forms by B3LYP-D4 in C-PCM water, in PySCF, 2 runs (3 to 14 atoms): 17 to 129 s each on 4 vCPUs (AMD EPYC).", "vibrations by B3LYP-D4 in C-PCM water, in PySCF, 2 runs (3 to 14 atoms): 5 to 218 s each on 4 vCPUs (AMD EPYC).", "def2-TZVPD single points in PySCF, in four functionals in SMD water, and in ωB97M-V also in C-PCM and a vacuum, 8 runs (3 to 27 atoms): 11 to 1,856 s each on 4 vCPUs (AMD EPYC, Intel Xeon).", "vibrations by B3LYP-D4 in C-PCM water, in PySCF, 3 runs (21 to 27 atoms): 492 to 1,422 s each on 16 vCPUs (AMD EPYC).", "a search of outer waters by a learned potential (OrbMol-v2, with a cheap continuum), 7 runs (50 to 71 atoms): 949 to 1,701 s each on 32 vCPUs (AMD EPYC).", "relaxation with outer waters by B3LYP-D4 in C-PCM water, in PySCF, 4 runs (60 to 71 atoms): 1,209 to 3,078 s each on 32 vCPUs (AMD EPYC).", "def2-TZVPD single points in PySCF, in three functionals in SMD water, 3 runs (60 to 68 atoms): 1,490 to 1,731 s each on 32 vCPUs (AMD EPYC, Intel Xeon).", "vibrations with outer waters by B3LYP-D4 in C-PCM water, in PySCF, 18 runs (50 to 71 atoms): 952 to 4,270 s each on 32 vCPUs (AMD EPYC, Intel Xeon).", "relaxation with outer waters by B3LYP-D4 in C-PCM water, in PySCF, 3 runs (50 atoms): 524 to 617 s each on 16 vCPUs (AMD EPYC).", "def2-TZVPD single points in PySCF, in three functionals in SMD water, 3 runs (50 atoms): 1,127 to 1,220 s each on 16 vCPUs (AMD EPYC).", "def2-TZVPD single points in PySCF, in four functionals in SMD water, and in ωB97M-V also in C-PCM and a vacuum, 4 runs (29 to 35 atoms): 1,139 to 2,274 s each on 8 vCPUs (AMD EPYC, Intel Xeon).", "vibrations by B3LYP-D4 in C-PCM water, in PySCF, 3 runs (29 to 35 atoms): 804 to 1,588 s each on 32 vCPUs (AMD EPYC).", "def2-TZVPD single points in PySCF, in three functionals in SMD water (71 atoms): 1,540 s on 60 vCPUs (AMD EPYC)."]}